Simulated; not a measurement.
{"formula": "La3Si2O7Cl3", "space_group": "P2_1", "property": "relaxed structure and formation energy", "method": {"name": "r²SCAN", "program": "dft", "known_error": "On oxides and halides in our tests, it missed measured formation enthalpies by 0.07 eV per atom and volumes by 1% on average. Its competing phases and elements may have used any of our builds. Put on one zero, their energies agreed within 0.13 meV per atom in nine of ten, but about one magnetic run in fifty ended in another state."}, "notes": ["A learned potential took the relaxation's first steps, and DFT finished it. No distortion of lower symmetry was looked for, except any that an order of spins or orbitals brings, so the crystal may be unstable against one.", "The hull is built from a list of measured and predicted phases of these elements, in the same method. Most of those were relaxed by a learned potential and then loosely by DFT, which in a few left the potential's cell as it was.", "A label such as La1 counts that element's sites, in the structure's order.", "Our list of phases has no other structure of this formula, so none was compared.", "The gap in r²SCAN is typically 20 to 30% too narrow, by our tests."], "structure": {"cell": {"a": 5.382, "b": 12.168, "c": 7.929, "beta": 108.82}, "sites": [["La", "2a", 0.0229, 0, 0.4213], ["La", "2a", 0.2878, 0.9745, 0.9707], ["La", "2a", 0.4359, 0.2535, 0.2999], ["Si", "2a", 0.217, 0.6611, 0.9347], ["Si", "2a", 0.3903, 0.5494, 0.3156], ["O", "2a", 0.0884, 0.1226, 0.129], ["O", "2a", 0.1008, 0.5075, 0.3072], ["O", "2a", 0.2698, 0.7876, 0.9021], ["O", "2a", 0.359, 0.5935, 0.811], ["O", "2a", 0.377, 0.6219, 0.1381], ["O", "2a", 0.4125, 0.9487, 0.6966], ["O", "2a", 0.4474, 0.1112, 0.5031], ["Cl", "2a", 0.0122, 0.75, 0.4937], ["Cl", "2a", 0.1593, 0.3743, 0.9405], ["Cl", "2a", 0.4583, 0.8803, 0.3362]], "relaxed_in": "r²SCAN", "before_relaxation": {"source": "a measured one from the Crystallography Open Database", "space_group": "P2_1", "cell": {"a": 5.364, "b": 12.148, "c": 7.922, "beta": 108.87}, "sites": [["La", "2a", 0.0199, 0, 0.4205], ["La", "2a", 0.2856, 0.9761, 0.9711], ["La", "2a", 0.4336, 0.2557, 0.2997], ["Si", "2a", 0.218, 0.6624, 0.9347], ["Si", "2a", 0.392, 0.5504, 0.3161], ["O", "2a", 0.089, 0.1237, 0.127], ["O", "2a", 0.104, 0.5087, 0.31], ["O", "2a", 0.267, 0.7897, 0.905], ["O", "2a", 0.359, 0.5957, 0.813], ["O", "2a", 0.378, 0.6227, 0.138], ["O", "2a", 0.415, 0.9507, 0.694], ["O", "2a", 0.442, 0.1107, 0.505], ["Cl", "2a", 0.011, 0.7517, 0.4933], ["Cl", "2a", 0.163, 0.3746, 0.9408], ["Cl", "2a", 0.457, 0.8808, 0.3361]]}}, "values": {"formation_energy_eV_per_atom": -3.324, "energy_above_hull_meV_per_atom": 0, "cohesive_energy_eV_per_atom": 6.32, "band_gap_eV": 4.83, "gap_is_direct": true, "least_direct_gap_eV": 4.83, "density_g_per_cm3": 4.67, "volume_Å3_per_atom": 16.38, "magnetic_order": "none", "dimensions_of_bonding": 3, "is_polar": true, "nearest_neighbours_Å": {"Si–O": 1.6, "La–O": 2.33, "La–Cl": 2.89}, "neighbours": {"La1": "5 O at 2.45 to 2.87 Å, 5 Cl at 3.01 to 3.24 Å and 1 Si at 3.23 Å [1 more O at 3.63 Å]", "La2": "6 O at 2.33 to 2.87 Å and 3 Cl (1 at 2.97, 1 at 2.98 and 1 at 3.08 Å)", "La3": "5 O at 2.35 to 2.62 Å, 4 Cl at 2.89 to 3.32 Å and 1 Si at 3.23 Å", "Si1 and Si2": "4 O at 1.60 to 1.65 Å [SiO₄ tetrahedron, angles 102 to 116°]", "O1, O4 and O6": "1 Si at 1.62 to 1.65 Å and 3 La at 2.49 to 2.87 Å", "O2 and O7": "1 Si at 1.61 to 1.62 Å and 2 La at 2.35 to 2.55 Å", "O3": "1 Si at 1.60 Å and 2 La at 2.33 and 2.62 Å", "O5": "2 Si at 1.63 and 1.64 Å (150° apart) and 1 La at 2.87 Å", "Cl1 and Cl3": "4 La at 2.89 to 3.32 Å", "Cl2": "4 La (1 at 2.98, 1 at 3.08 and 2 at 3.12 Å)"}, "shortest_distances_of_other_pairs_Å": {"Si–Si": 3.17}, "lowest_mixture_of_other_formulas": [{"formula": "La3Si2O8Cl", "space_group": "C2/c", "share_of_atoms": 0.7, "formation_energy_eV_per_atom": -3.505, "structure_is_from": "the Materials Project"}, {"formula": "LaCl3", "space_group": "P6_3/m", "share_of_atoms": 0.2, "formation_energy_eV_per_atom": -2.794, "structure_is_from": "the Materials Project"}, {"formula": "SiO2", "space_group": "P3_221", "share_of_atoms": 0.1, "formation_energy_eV_per_atom": -3.021, "structure_is_from": "the Materials Project"}], "energy_above_that_mixture_meV_per_atom": -9}, "measured": ["Measured at 293 K: a = 5.364 Å, b = 12.148 Å, c = 7.922 Å and β = 108.87° (Chen et al., Acta Crystallographica C, 1996; COD 2005333). The relaxed volume is 0.6% larger. In the measured cell, the relaxed fractional coordinates put every atom within 0.05 Å of its measured place.", "Measured: volume 16.28 Å³/atom (293 K, diffraction)."], "notes_on_the_results": {"notes": ["Through its 5 O and 5 Cl, La1 shares faces with 4 La, edges with 3 La and 2 Si, and corners with 5 La and 1 Si. Through its 6 O and 3 Cl, La2 shares faces with 3 La, edges with 2 La and 2 Si, and corners with 4 La and 3 Si. Through its 5 O and 4 Cl, La3 shares faces with 3 La, edges with 3 La and 1 Si, and corners with 5 La and 3 Si. Through its 4 O, Si1 shares edges with 3 La, and corners with 3 La and 1 Si (Si–O–Si 150°). Through its 4 O, Si2 shares edges with 2 La, and corners with 4 La and 1 Si (Si–O–Si 150°).", "The formation energy is relative to double hcp La, diamond Si, O₂ molecules and Cl₂ molecules.", "The relaxed crystal is itself among the listed phases, one from the Materials Project, and the Materials Project or the COD lists a sample in its space group.", "No moments survive from a start with parallel spins.", "The band gap is direct, at a point near k = (0.1, 0, 0.1). The conduction bands are as low at Γ, to within 0.01 eV. Here k is in the reciprocal axes of the conventional cell."]}, "run_times": {"relaxation_and_ground_state": ["The learned potential PET-MAD, first guess at the structure, which DFT may not use (30 atoms): 16 s on 4 vCPUs (AMD EPYC).", "r²SCAN single point (30 atoms, 24 k-points, spin-polarised): 38 s on 4 vCPUs (Intel Xeon 6975P-C).", "r²SCAN single point (30 atoms, 80 k-points): 19 s on 16 vCPUs (AMD EPYC).", "r²SCAN relaxation (30 atoms, 24 k-points, 6 steps): 12 s on 16 vCPUs (AMD EPYC).", "r²SCAN single point with band energies (30 atoms, 24 k-points, bands at 66 k-points): 4 s on one H100 GPU.", "r²SCAN single point with band energies (30 atoms, 24 k-points, bands at 22 k-points): 28 s on 4 vCPUs (AMD EPYC 9R05).", "Together these used 14 vCPU-minutes and 4 s of an H100."]}}